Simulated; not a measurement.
{"formula": "EuAg2", "space_group": "Imma", "property": "Mössbauer parameters", "of": {"nucleus": "151Eu"}, "method": {"name": "r²SCAN", "program": "dft", "known_error": "In our tests its isomer shifts missed 26 measured ones by 1.3 mm/s on average, of a range of 14."}, "notes": ["The parameters are for atoms at rest. Velocities are for the γ ray of 21.54 keV. The coupling is eQVzz, for the ground level's tabulated quadrupole moment Q of +903 mb (Stone, IAEA, INDC(NDS)-0833, 2021).", "The isomer shift is against EuF₃, from the density at the nucleus by a straight line that is fitted to the measured shifts of 26 sites. It spreads the shifts of Eu(II) about half as widely again as they are measured. For Eu(III) it has held only in oxides and a fluoride. Beside Cl and Br, r²SCAN left that ion partly divalent, and its shift 4 mm/s too low. We haven't compared this nucleus's calculated couplings with measured ones.", "Spin–orbit coupling is left out, which can move the gradients at and beside Eu. In our tests it moved some heavy elements' by next to nothing, and Bi's in Bi₂Se₃ by over half.", "The gradients are those of the magnetic state, whose order, uneven filling of the orbitals or slight distortion can give a site a gradient or an asymmetry that the structure's symmetry forbids.", "In a metal, Eu that is really trivalent or of intermediate valence can come out too nearly divalent, with a shift that is several mm/s too low.", "Where the asymmetry is near 1, the signs and Vzz's axis say little.", "The remaining notes are on the crystal's structure and ground state.", "r²SCAN puts Eu's filled 4f levels too high, which narrows the gap of a compound of divalent Eu or closes it, and its volume can be 5% too small.", "r²SCAN can choose the wrong magnetic order in a metal."], "caution": "The crystal's structure or ground state is in some doubt; see the notes after the results.", "structure": {"cell": {"a": 4.772, "b": 7.439, "c": 8.188}, "sites": [["Eu", "4e", 0, 0.25, 0.0437], ["Ag", "8h", 0, 0.0521, 0.6633]], "relaxed_in": "r²SCAN", "starting_structure": "a measured one from the Crystallography Open Database"}, "values": {"sites": {"Eu": {"isomer_shift_mm_per_s": -8.2, "quadrupole_coupling_mm_per_s": 3.52, "Vzz_1e21_V_per_m2": 2.8, "asymmetry": 0.86, "Vzz_axis": "along b"}}}, "ground_state": {"method": "r²SCAN", "program": "dft", "energy_above_hull_meV_per_atom": 0, "magnetic_order": "ferromagnetic", "kind_of_order_is_decided_in_this_method": false}, "notes_on_the_results": {"notes": ["No hyperfine field is given, since in our tests at Eu and Gd its contact part was 3 to 8 times the whole measured field.", "The remaining notes are on the crystal's structure and ground state.", "Learned potentials relaxed some other structures of this formula and put them higher, and DFT didn't calculate them, so one may still be lower.", "The magnetic order is undecided, since the lowest states are too close to rank with confidence."]}, "run_times": {"this_property": ["r²SCAN single point with electric field gradients, 2 runs (6 atoms, spin-polarised): 49 s (1,440 k-points) and 92 s (2,880 k-points) on 16 vCPUs (AMD EPYC)."]}}